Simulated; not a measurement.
{"material": "rutile TiO₂ with 4 Zr for Ti in 8 formula units, with its cations in a quasi-random order, stress-free", "wanted": "its permittivity, soft modes and gap, as a capacitor's dielectric", "series": ["rutile TiO₂ with n times 1 Zr for Ti, with its cations in a quasi-random order, stress-free: the share changes", "rutile TiO₂ with 4 M for Ti in 8 formula units, with its cations in a quasi-random order, stress-free: M changes"], "method": "Plane-wave PAW DFT in VASP 6.6.1 (a patched build, r10 and r13), at 0 K and without spin, in a neutral periodic cell, Ti₄Zr₄O₁₆. It has a cutoff of 600 eV, mostly the GW potentials, a correction for Pulay stress, and 16 k-points, moved a quarter of a step off Γ. Its cations' order is the one in that cell whose pair correlations are nearest to a random alloy's. The learned potential PET-MAD searched for distortions from 34 shaken starts, and PBEsol relaxed its lowest minimum. As the cell repeats, its added Zr atoms form an endless network of sites under 4.7 Å apart. Each functional relaxed the atoms and the lattice itself, and went on downhill wherever a vibration at Γ was unstable, alone or with a strain, whose stiffness was taken from the learned potential. So only distortions with this cell's period were tried. Force constants are by central differences: along all 69 directions in PBEsol, and along the soft and polar ones (13 in r²SCAN+rVV10 and 13 in the LDA) in the others, with PBEsol's between the rest. Optical permittivities and Born charges are by perturbation theory, which VASP doesn't have for meta-GGAs. So each permittivity that is labelled r²SCAN+rVV10 has that functional's structure and forces, but PBEsol's optical part and Born charges on that structure. For fields of 1 MV/cm, the atoms are relaxed at fixed strain under the field's forces on their zero-field Born charges, with the symmetry that the field leaves. Gaps are on a finer mesh through Γ. A hybrid's is for the r²SCAN+rVV10 structure, as PBEsol's gap there plus the hybrid's change from it on a coarse mesh. The dielectric-dependent hybrid is PBE0 with its share of exact exchange set to 1 over PBEsol's mean optical permittivity there.", "definitions": "Permittivities are relative and at fixed strain, for one domain with classical ions at 0 K, and have no part from moving walls, hopping defects or carriers. a, b and c are the conventional axes of the ideal rutile structure, as this cell deforms them. Where it shears them, values along a, b and c are along the three perpendicular directions that lie nearest to them. A mean is a third of the trace. A numerical range is for every force constant being 0.1 eV/Å² stiffer or softer, and a permittivity is given as over a value where a direction that carries a dipole is too flat to resolve. The permittivity between two fields is the change in electric displacement over the change in field, each applied to the relaxed cell. An axis's soft mode is the lowest transverse vibration that gives at least a tenth of the ions' permittivity along it, or else the one that gives most. Where several give about a tenth, a slight change in the forces can change which that is. A negative frequency is an imaginary one. A polar distortion is one that allows a polarisation which the ions on their ideal sites wouldn't, and may be only a dopant's off-centring. Shifts are from the nearest ideal sites, less the anions' mean shift. Their polarisation has no part from the electrons, and includes that of the atoms that move around a dopant or vacancy, which isn't ferroelectricity. Space groups hold within 0.012 Å, and coordinations are Hoppe's effective ones. A cell's framework is the bonds of the cations on Ti's sites, up to 1.3 times each one's mean length. The cell counts as its phase while it keeps most of the ideal framework's bonds, gains few others, and keeps roughly its shape, so it may be tilted, distorted, or rebuilt around a dopant.", "known_errors": ["Against measurements, where the first method is judged by marks that were set beforehand. In these checks alone, a cell with any polar distortion counts as having a 1/ε of 0, since none of the measured crystals is ferroelectric.", "1/ε of rutile, anatase, SnO₂ and GeO₂ at room temperature, in r²SCAN+rVV10, PBEsol and the LDA: 7 values are off by a mean 27%, 31% and 21%, or with signs −23%, −31% and −19% (mark 20%). That misses.", "1/ε of rutile, titanates and BaZrO₃ under 50 K, in r²SCAN+rVV10, PBEsol and the LDA: 6 values are off by a mean 32%, 49% and 31%, or with signs −27%, −49% and −2.7% (mark 20%). That misses.", "1/ε between undoped oxides or their axes, in r²SCAN+rVV10, PBEsol and the LDA: 20 changes are off by 23%, 24% and 26% of their mean size (mark 50%); the sign is right in 20, 20 and 20 of 20 (mark 80%). That passes. Scored again afterwards, with each polar cell's own permittivity: 20 changes are off by 24%, 26% and 26% of their mean size; the sign is right in 20, 19 and 20 of 20.", "1/ε with doping or alloying, in rutile, perovskites and MgO, where Al in rutile has only a sign, in r²SCAN+rVV10, PBEsol and the LDA: 7 changes are off by 132%, 122% and 136% of their mean size (mark 50%); the sign is right in 8, 5 and 7 of 10 (mark 80%). That misses. Scored again afterwards, with each polar cell's own permittivity: 7 changes are off by 62%, 72% and 63% of their mean size; the sign is right in 8, 6 and 7 of 10.", "SrTiO₃'s permittivity between ±1 MV/cm at room temperature, from a fit that is probably extrapolated, and which of two directions in rutile a field lowers more, in r²SCAN+rVV10, PBEsol and the LDA: 1 value is off by 39%, 54% and 17%, or with signs 39%, 54% and 17% (mark 30%); the sign is right in 1, 1 and 1 of 1 (mark 100%). That misses.", "Undoped oxides' soft modes at room temperature, in r²SCAN+rVV10, PBEsol and the LDA: 11 values are off by a mean 17%, 27% and 15%, or with signs −14%, −27% and −9% (mark 15%). That misses.", "Undoped oxides' lattice constants at room temperature, in r²SCAN+rVV10, PBEsol and the LDA: 12 values are off by a mean 0.2%, 0.3% and 1.2%, or with signs −0.2%, −0.3% and −1.2% (mark 0.5%). That passes.", "Undoped oxides' optical permittivity, which for the first method is PBEsol's on its structure, in r²SCAN+rVV10, PBEsol and the LDA: 7 values are off by a mean 15%, 16% and 15%, or with signs 15%, 16% and 15% (mark 10%). That misses.", "Undoped oxides' gaps, mostly optical ones, in HSE06, the dielectric-dependent hybrid, r²SCAN+rVV10, PBEsol and the LDA: 18 values are off by a mean 8%, 6%, 29%, 42% and 40%, or with signs −2.6%, 3.0%, −29%, −42% and −40% (mark 10%); 11 changes are off by 38%, 20%, 38%, 48% and 43% of their mean size (mark 50%); the sign is right in 10, 11, 10, 9 and 10 of 11 (mark 80%). That passes.", "Undoped rutile TiO₂ is much too soft here. Its permittivity in r²SCAN+rVV10 is about 270 along a and 440 along c, against a measured 90 and 167 at room temperature, and 115 and 251 at 4 K (Samara and Peercy). So it probably turns polar too readily with strain or dopants. In PBEsol even the stress-free crystal distorts, by its vibration at (½, ½, ¼), which the real one doesn't.", "A ferroelectric cell's permittivity is that of one frozen domain. So a dopant or strain that makes it more polar can lower it here, and yet raise it at room temperature, by bringing the Curie point nearer. No such permittivity has a check against measurements.", "A finer k-mesh moved a soft mode's force constant by up to 0.1 eV/Å² in rutile, anatase and SrTiO₃, which is about 3% of a permittivity of 100, and 30% of one of 1,000. Equivalent axes can differ by as much. Four cases were repeated whole on finer meshes, which moved their gaps by under 1%.", "In the first 63 repeats in Quantum ESPRESSO, with other potentials, PBEsol's 1/ε differed by a median 3%. Soft crystals differed more: KTaO₃'s permittivity was about 330 here and 2,500 there, and BaO's 109 and 75.", "A doped cell is one arrangement, and not an average over them. So the arrangement, and the cell's shape, can decide the sign of a change, and of a trend with the share.", "The learned potential slightly favours polar forms. Of the first 135 cells that were searched again from another seed, two ended lower, by 1 and 4 meV per formula unit. "], "doubts": ["Some of these results are doubtful; see the notes after them."], "static_permittivity_along_a_b_c": {"PBEsol": [124, 134, 150]}, "mean_static_permittivity": {"PBEsol": 136}, "principal_static_permittivities": {"PBEsol": [45.7, 149, 214]}, "optical_permittivity_along_a_b_c": {"PBEsol": [5.83, 5.84, 6.8]}, "along c (the most polarisable axis in PBEsol)": {"static_permittivity's_numerical_range": {"PBEsol": [138, 165]}, "permittivity_between_fields_of_±1_MV_per_cm": {"PBEsol": 155}, "polarisation_gained_in_each_field_uC_per_cm2": {"PBEsol": [10.31, 16.96]}, "energy_stored_in_each_field_J_per_cm3": {"PBEsol": [4.71, 8.63]}}, "its_share_of_the_ions'_permittivity": {"PBEsol": [0.44, 0.5, 0.49]}, "the_cell's_lowest_and_highest_optical_vibration_per_cm": {"PBEsol": [52, 795]}, "gap_eV": {"PBEsol": 2.31, "HSE06": 3.85, "dielectric-dependent hybrid": 3.76}, "dielectric-dependent_hybrid's_share_of_exact_exchange": 0.161, "space_group": {"r²SCAN+rVV10": "Cm, with a polar distortion", "PBEsol": "P1, with a polar distortion", "LDA": "Cm, with a polar distortion"}, "a_b_c_A": {"PBEsol": [4.731, 4.729, 3.1]}, "angles_deg": {"PBEsol": [90.1, 90.1, 89.4]}, "volume_per_formula_unit_A3": {"PBEsol": 34.68}, "mean_polar_shift_of_Ti_along_a_b_c_A": {"PBEsol": [0.067, 0.018, 0.032]}, "polarisation_of_the_ions'_shifts_by_formal_charges_uC_per_cm2": {"PBEsol": 9.7}, "saddles_that_it_left": {"PBEsol": ["Cm, with a vibration of 27i per cm, for a gain of 0.01 meV per formula unit"]}, "changes": {"from": "rutile TiO₂, stress-free", "1000 over the mean static permittivity": {"PBEsol": 5.3, "methods_agree_on_the_sign": "no", "note": "In r²SCAN+rVV10 this change is only an estimate, since a direction in this cell is too flat to resolve. With a force constant of 0.02 eV/Å² there, 1000 over that cell's permittivity is 0.6, but it could be from 0 to 2.8."}, "the permittivity between fields of ±1 MV/cm along the most polarisable axis": {"PBEsol": -260.0, "methods_agree_on_the_sign": "yes"}, "the gap, in eV": {"PBEsol": 0.44, "HSE06": 0.45, "dielectric-dependent hybrid": 0.76, "methods_agree_on_the_sign": "yes"}}, "notes_on_the_results": {"doubts": ["In r²SCAN+rVV10, PBEsol and the LDA the cell is polar, so its permittivity may be a frozen ferroelectric's, and far from that at room temperature.", "In r²SCAN+rVV10 a vibration is so flat that the space group, and the directions of any tilts or polarisation, aren't settled."]}, "run_times": ["a search with the learned potential PET-MAD, 5 runs (24 atoms): 89 to 155 s each on 16 vCPUs (AMD EPYC).", "PBEsol relaxation in VASP, 14 runs (24 atoms): 87 to 840 s each on 16 vCPUs (AMD EPYC, Intel Xeon).", "PBEsol forces on displaced atoms in VASP, 23 runs (24 atoms): 677 to 1,816 s each on 16 vCPUs (AMD EPYC, Intel Xeon).", "r²SCAN+rVV10 relaxation in VASP, 9 runs (24 atoms): 468 to 1,501 s each on 16 vCPUs (AMD EPYC, Intel Xeon).", "PBEsol permittivity and Born charges by perturbation theory in VASP, 3 runs (24 atoms): 709 to 1,493 s each on 16 vCPUs (AMD EPYC, Intel Xeon).", "r²SCAN+rVV10 forces on displaced atoms in VASP, 7 runs (24 atoms): 558 to 1,117 s each on 16 vCPUs (AMD EPYC).", "LDA relaxation in VASP, 7 runs (24 atoms): 82 to 891 s each on 16 vCPUs (AMD EPYC, Intel Xeon).", "LDA forces on displaced atoms in VASP, 4 runs (24 atoms): 648 to 745 s each on 16 vCPUs (AMD EPYC, Intel Xeon).", "r²SCAN+rVV10 relaxation under constant forces in VASP, 3 runs (24 atoms): 1,005 to 1,897 s each on 16 vCPUs (AMD EPYC, Intel Xeon).", "r²SCAN+rVV10 levels on a fine mesh in VASP (24 atoms): 834 s on 16 vCPUs (AMD EPYC).", "PBEsol relaxation under constant forces in VASP, 2 runs (24 atoms): 534 to 651 s each on 16 vCPUs (AMD EPYC).", "PBEsol levels on a fine mesh in VASP, 6 runs (24 atoms): 281 to 481 s each on 16 vCPUs (AMD EPYC).", "LDA permittivity and Born charges by perturbation theory in VASP (24 atoms): 958 s on 16 vCPUs (AMD EPYC).", "LDA relaxation under constant forces in VASP, 2 runs (24 atoms): 366 to 591 s each on 16 vCPUs (AMD EPYC).", "LDA levels on a fine mesh in VASP (24 atoms): 345 s on 16 vCPUs (AMD EPYC).", "HSE06 single point in VASP, 5 runs (24 atoms): 537 to 1,096 s each on 32 vCPUs (AMD EPYC, Intel Xeon).", "dielectric-dependent hybrid single point in VASP (24 atoms): 750 s on 32 vCPUs (Intel Xeon)."]}